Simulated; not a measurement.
{"formula": "Rb2Se2", "space_group": "P-62m", "property": "point defect", "of": {"defect": "Br on Se's site", "site_is_one_of": [["Se", "2e", 0, 0, 0.3045], ["Se", "4h", "1/3", "2/3", 0.1969]]}, "method": {"name": "HSE06 supercell at one k-point, with the atoms held where r²SCAN+rVV10 left them after a search in PBEsol, and corrected for its size", "program": "VASP 6.6.1, with our DFT code for the band gap and the permittivities, and pydefect 0.10.1 for the correction", "known_error": "Twenty donors' levels were 0.13 eV from measured ones on average, but the eight deeper than 0.1 eV were 0.3 off and the worst 1.2; it binds localised holes less deeply than our study in r²SCAN, by up to 2 eV in the widest gaps."}, "notes": ["Charges from +1 to −3 were calculated, in a supercell of 48 atoms whose images lie 11.1 Å apart. There, at one mean-value k-point, away from Γ, VASP relaxed 18 defect structures with PBEsol, and then, with r²SCAN+rVV10, the best at each charge that the defect held. A relaxation stops, often at its first step in the second functional, once it is predicted to gain under 4 meV more in the first or 8 meV in the second, and that gain is counted. One that runs out of steps may have up to 50 meV left. The size correction (after Kumagai and Oba) uses a static permittivity of 4.7 to 6.8 by axis.", "Only the nearest neighbours are listed, so longer bonds may be left out.", "The remaining notes are on the crystal's structure and ground state.", "A real form can lie above another if it is made at high pressure or temperature. DFT can also misrank two forms, as r²SCAN puts rutile above anatase, and hcp Co above bcc.", "The gap in r²SCAN+rVV10 is typically 20 to 30% too narrow, by our tests."], "caution": "Some of these results are doubtful; see the notes after them.", "values": {"host_band_gap_eV": 1.87, "stable_charges": [1, 0, -1], "further_charges_may_be_stable": true, "transition_levels": [{"charges": "+1/0", "above_valence_band_eV": 0.68, "below_conduction_band_eV": 1.19}, {"charges": "0/-1", "above_valence_band_eV": 0.72, "below_conduction_band_eV": 1.15}]}, "structure": {"cell": {"a": 9.272, "c": 6.145}, "sites": [["Rb", "3f", 0.3134, 0, 0], ["Rb", "3g", 0.6479, 0, 0.5], ["Se", "2e", 0, 0, 0.3045], ["Se", "4h", "1/3", "2/3", 0.1969]], "relaxed_in": "r²SCAN+rVV10", "starting_structure": "a calculated one from the Materials Project"}, "ground_state": {"method": "r²SCAN+rVV10", "program": "our DFT code", "energy_above_hull_meV_per_atom": 14, "magnetic_order": "none"}, "notes_on_the_results": {"notes": ["VASP then ran HSE06 on four of the defect's structures and on the perfect cell, with the atoms held. Those are the states that were stable in r²SCAN or might become so, and the hybrid hasn't tested any other charge. The valence-band top is the perfect cell's highest level, moved by r²SCAN's step from its k-point to the true top, and the gap of 1.9 eV is HSE06's by our DFT code.", "As the Fermi level rises through the gap, the defect's charge goes from +1 to 0, then −1. (+1/0) lies 0.68 eV above the valence-band top and 1.19 eV below the conduction-band bottom. (0/−1) lies 0.72 eV above the valence-band top and 1.15 eV below the conduction-band bottom.", "Counting from the valence-band top, the study from r²SCAN+rVV10's energies, in the same gap, has (0/−1) at 1.07 eV; (−1/−3) unsettled at 1.82 eV. That study's energy at a charge of 0 isn't plain r²SCAN's, whose self-interaction tends to spread a carrier. The trapped hole's energy is taken from its orbital, as calculated in the same structure without that carrier.", "At a charge of +1, it has 6 Rb at 3.37 to 3.50 Å and 2 Se at 3.61 to 3.71 Å, where Se had 2 Se at 2.42 to 3.73 Å and 6 Rb at 3.41 to 3.54 Å, and 3 Se atoms have moved 0.9 to 1.1 Å off their sites. At a charge of 0, with one unpaired electron and 92% of the atoms' spin on three Se, it has 6 Rb at 3.42 Å and 2 Se at 3.50 Å, where Se had 1 Se at 2.42 Å and 6 Rb at 3.41 to 3.54 Å, and lies 0.3 Å off the site, and 2 Se atoms have moved 0.8 Å away from the defect's site. At a charge of −1, it has 6 Rb at 3.41 to 3.46 Å and 2 Se at 3.47 Å, where Se had 1 Se at 2.42 Å and 6 Rb at 3.41 to 3.54 Å, and lies 0.3 Å off the site, and 2 Se atoms have moved 0.6 to 0.7 Å away from the defect's site.", "With self-interaction taken out, the study in r²SCAN traps a hole 1.07 eV from the valence-band top, at a charge of 0. Methods can differ by half an eV or more on such a carrier, even on one structure.", "At a charge of +1 at least one starting structure didn't settle, or rearranged the whole cell, and is left out. It didn't settle on every site, so a lower one may have been missed.", "No starting structure put a second hole into the first one's distortion, so a state with two may lie lower than any here, which would deepen its level or add one.", "The charge 0 is stable by only 0.02 eV, which is within this method's error, so it may not be stable at all. In the study in r²SCAN, the last hole at a charge of +1 is bound hardly more deeply, if at all, than one that traps itself in the perfect crystal, which gains 0.23 eV with its self-interaction avoided. So it may belong or pass to the host, and that charge may not be stable.", "The remaining notes are on the crystal's structure and ground state.", "The crystal lies 14 meV per atom above another structure of this formula, one built by analogy with a form of RbTe, in space group Pbam."]}, "run_times": {"this_property": ["Our DFT code, r²SCAN single point, 2 runs (12 atoms): 17 s (36 k-points) and 27 s (96 k-points) on 4 vCPUs (AMD EPYC).", "Our DFT code, r²SCAN single point with band energies (12 atoms, 36 k-points, bands at 44 k-points): 20 s on 16 vCPUs (AMD EPYC).", "Our DFT code, r²SCAN single point with band energies, 2 runs (12 atoms, 36 k-points): 22 s (bands at 6 k-points) and 25 s (bands at 12 k-points) on 4 vCPUs (AMD EPYC).", "Our DFT code, HSE06 single point with band energies (12 atoms, 45 k-points, bands at 1 k-point): 81 s on 16 vCPUs (AMD EPYC).", "Our DFT code, r²SCAN single point with band energies (12 atoms, 80 k-points, bands at 4 k-points): 17 s on 4 vCPUs (AMD EPYC).", "Our DFT code, r²SCAN DFPT Γ-point phonons, permittivity and Born charges with their ground state (12 atoms, 45 k-points, further k-points of its own for the field's response): 79 s on 16 vCPUs (AMD EPYC).", "pydefect, finite-size charge corrections, 38 runs: 2 to 3 s each on 4 vCPUs, summing to 89 s.", "Its runs, timed or not, include those on the perfect crystal, and the semilocal search for the defect's structures."]}}